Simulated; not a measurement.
{"formula": "Rb3NaCo2Br8", "space_group": "P-3m1", "property": "relaxed structure and formation energy", "method": {"name": "r²SCAN+U+rVV10 (U = 2.3 eV on Co)", "program": "dft", "known_error": "On oxides and halides with a U in our tests, it missed measured formation enthalpies by 0.03 eV per atom and volumes by 2% on average. Its competing phases and elements may have used any of our builds. Put on one zero, their energies agreed within 0.13 meV per atom in nine of ten, but about one magnetic run in fifty ended in another state."}, "notes": ["A learned potential took the relaxation's first steps, and DFT finished it. No distortion of lower symmetry was looked for, except any that an order of spins or orbitals brings, so the crystal may be unstable against one.", "The hull is built from a list of measured and predicted phases of these elements, in the same method. Most of those were relaxed by a learned potential and then loosely by DFT, which in a few left the potential's cell as it was.", "The energies of the metals with a U, and of O₂, F₂ and Cl₂, each have a shift that is fitted to measured formation enthalpies.", "A label such as Rb1 counts that element's sites, in the structure's order.", "The formation energy is relative to bcc Rb, bcc Na, Co's fitted energy and solid Br₂.", "Our list of phases has no other structure of this formula, so none was compared.", "Its gap is called direct or indirect in the zone of the magnetic cell, which is twice as large as the crystal's primitive cell and folds its bands.", "In our tests on five chlorides and bromides, the gap in r²SCAN with a U was up to 1.5 eV too narrow.", "r²SCAN+U+rVV10 can choose the wrong magnetic order, or give one to a crystal that really has none."], "caution": "Some of these results are doubtful; see the notes after them.", "structure": {"cell": {"a": 7.557, "c": 9.529}, "sites": [["Rb", "1a", 0, 0, 0], ["Rb", "2d", "1/3", "2/3", 0.3856], ["Na", "1b", 0, 0, 0.5], ["Co", "2d", "1/3", "2/3", 0.7967], ["Br", "2d", "1/3", "2/3", 0.044], ["Br", "6i", 0.1656, 0.8344, 0.6919]], "relaxed_in": "r²SCAN+U+rVV10 (U = 2.3 eV on Co)", "before_relaxation": {"source": "a calculated one from the Alexandria database", "space_group": "P-3m1", "cell": {"a": 7.783, "c": 9.742}, "sites": [["Rb", "1a", 0, 0, 0], ["Rb", "2d", "1/3", "2/3", 0.3704], ["Na", "1b", 0, 0, 0.5], ["Co", "2d", "1/3", "2/3", 0.7848], ["Br", "2d", "1/3", "2/3", 0.0255], ["Br", "6i", 0.1684, 0.8316, 0.6896]]}}, "values": {"formation_energy_eV_per_atom": -1.386, "energy_above_hull_meV_per_atom": 38, "band_gap_eV": 3.15, "gap_is_direct": false, "least_direct_gap_eV": 3.18, "density_g_per_cm3": 3.65, "volume_Å3_per_atom": 33.66, "magnetic_order": "antiferromagnetic", "kind_of_order_is_decided_in_this_method": true, "net_moment_μB_per_formula_unit": 0.0, "dimensions_of_bonding": 3, "is_polar": false, "nearest_neighbours_Å": {"Co–Br": 2.36, "Na–Br": 2.84, "Rb–Br": 3.25}, "neighbours": {"Rb1": "6 Br at 3.65 Å", "Rb2": "10 Br (1 at 3.25, 3 at 3.65 and 6 at 3.85 Å)", "Na": "6 Br at 2.84 Å [NaBr₆ octahedron, angles 83 to 97°]", "Co": "4 Br (1 at 2.36 and 3 at 2.41 Å) [CoBr₄ tetrahedron, angles 104 to 114°]", "Br1": "1 Co at 2.36 Å and 1 Rb at 3.25 Å", "Br2": "1 Co at 2.41 Å, 1 Na at 2.84 Å and 4 Rb (2 at 3.65 and 2 at 3.85 Å)"}, "shortest_distances_of_other_pairs_Å": {"Rb–Co": 3.92}, "lowest_mixture_of_other_formulas": [{"formula": "Rb2CoBr4", "space_group": "P2_1/m", "share_of_atoms": 0.75, "formation_energy_eV_per_atom": -1.459, "structure_is_by_analogy": true}, {"formula": "NaBr", "space_group": "Fm-3m", "share_of_atoms": 0.143, "formation_energy_eV_per_atom": -1.8, "structure_is_from": "the Materials Project"}, {"formula": "CoBr2", "space_group": "P-3m1", "share_of_atoms": 0.107, "formation_energy_eV_per_atom": -0.68}], "energy_above_that_mixture_meV_per_atom": 38}, "notes_on_the_results": {"notes": ["Through its 6 Br, Na shares corners with 6 Co. Through its 4 Br, Co shares corners with 3 Na. That count leaves out Rb.", "Occupations of the d shells' natural orbitals, out of 1 for each spin, with U = 2.3 eV on Co: Co, majority 1.00 × 5 and minority 0.99 × 2, 0.12 × 2, 0.11.", "The electrons with a U may settle in several states, and this is the lowest that a search found in this cell."]}, "run_times": {"relaxation_and_ground_state": ["The learned potential PET-OMat, first guess at the structure, which DFT may not use (14 atoms): 8 s on 4 vCPUs (Intel Xeon).", "r²SCAN+U+rVV10 single point, 10 runs: from 14 s (14 atoms, 18 k-points, light settings) to 35 s (28 atoms, 9 k-points, spin-polarised, light settings) on 4 vCPUs (Intel Xeon), summing to 4.2 min.", "r²SCAN+U+rVV10 single point, 10 runs (spin-polarised): from 14 s (28 atoms, 16 k-points, light settings) to 94 s (28 atoms, 72 k-points) on 16 vCPUs (Intel Xeon), summing to 5.0 min.", "r²SCAN+U+rVV10 search for the lowest filling of the orbitals, 2 runs (spin-polarised, light settings): 82 s (28 atoms, 4 k-points) and 2.0 min (14 atoms, 9 k-points) on 4 vCPUs (Intel Xeon).", "r²SCAN+U+rVV10 relaxation (14 atoms, 18 k-points, spin-polarised, 6 steps): 16 s on 16 vCPUs (Intel Xeon).", "r²SCAN+U+rVV10 single point with band energies, 2 runs (28 atoms, 72 k-points, spin-polarised): 1.9 min (bands at 21 k-points) and 2.2 min (bands at 59 k-points) on 16 vCPUs (Intel Xeon).", "Together these used 3.0 vCPU-hours."]}}